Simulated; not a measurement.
{"series": "Crystals of M(hmds)(CH2tBu)2(C3H9NSi) (hmds is C[Si](C)(C)[N-][Si](C)(C)C; CH2tBu is CC(C)(C)[CH2-]; C3H9NSi is C[Si](C)(C)[N-2])", "what_changes": "the metal M, or the crystal's form", "about": "These values are gathered from the members' own records, and the series may have further members that aren't given here. A pair of members is compared in the methods that have both. The methods disagree on it if two put it in opposite orders, each by more than any stated margin, and it's otherwise too close to tell if one is within that margin. Signs are counted likewise. A percentage is null where the mean size is within the margin. Agreement between methods doesn't show that they're right.", "quantities": [{"quantity": "the static energy of sublimation, in kJ/mol", "methods_and_checks": ["Plane-wave PAW DFT in VASP 6.6.1, at 520 eV, without spin–orbit coupling. rev-vdW-DF2 relaxed the crystal, with its cell and in its starting symmetry unless a mode at Γ proved clearly unstable, and the free molecule. r²SCAN-D4, r²SCAN+rVV10 and, in all but the dearest crystals, PBE0-D4 are single points on those structures. The compound is taken to stay this crystal and to evaporate whole: melting, other crystal forms, the loss of a ligand and decomposition weren't calculated, so a value doesn't show that it can be sublimed. In a check against measurements, rev-vdW-DF2 met our marks for enthalpies and temperatures, but missed our mark for changes between like compounds. They're mostly halides, carbonyls, cyclopentadienyls and β-diketonates, with no amide or alkoxide. Some vibrations, single points and gases' shapes were redone after its first scores. On 69 measured crystals the enthalpy's mean error was 13% in rev-vdW-DF2, 13% in r²SCAN-D4, 19% in r²SCAN+rVV10 and 11% in PBE0-D4, with biases of +8%, +3%, +17% and +3%. Part of that is the measurements', as two of one compound differ by 13% on average, in the 39 that have several. In rev-vdW-DF2 the change between 92 like pairs was off by 14 kJ/mol (81% of its mean size), with the right sign in 40 of the 53 changes of 10 kJ/mol or more. On 29, the kelvins at which a measured pressure is reached were off by 8%, 12%, 8% and 12%, in that order of methods, and the pressures by a mean 1.0, 1.6, 1.0 and 1.7 powers of ten. For the 16 metal-organics, hypothetical packings included, log10 of the calculated pressure over the measured one averaged +1.2, +1.9, +0.1 and +2.4, and 9 M(acac)3's entropies of sublimation were 12 to 20% too high, which r²SCAN+rVV10's high enthalpies offset. Hypothetical packings were off by 24% in 25 enthalpies and 15% in 6 temperatures, in rev-vdW-DF2. The worst temperature, ZrBr4's, was off by -44%."], "members": [{"member": "Nb(hmds)(CH2tBu)2(C3H9NSi) in P-1, hypothetical, packed as its analogue in COD 4066487", "rev-vdW-DF2": 132.7, "r²SCAN-D4": 113.2, "r²SCAN+rVV10": 131.7, "PBE0-D4": 109.3}, {"member": "Ta(hmds)(CH2tBu)2(C3H9NSi) in P-1, COD 4066487", "rev-vdW-DF2": 133.4, "r²SCAN-D4": 113.0, "r²SCAN+rVV10": 132.3, "PBE0-D4": 109.5}], "agreement": {"margin": 2.0, "all methods": {"on_each_member's_sign": {"agree": 2, "disagree": 0}, "on_each_pair's_order": {"agree": 0, "disagree": 0, "too_close_to_tell": 1}}, "r²SCAN-D4 against rev-vdW-DF2": {"on_each_member's_sign": {"agree": 2, "disagree": 0}, "on_each_pair's_order": {"agree": 0, "disagree": 0, "too_close_to_tell": 1}, "mean_difference": -19.9, "mean_absolute_difference_as_percent_of_the_mean_size": 15.0, "mean_absolute_difference_in_changes_between_members_as_percent_of_their_mean_size": null}, "r²SCAN+rVV10 against rev-vdW-DF2": {"on_each_member's_sign": {"agree": 2, "disagree": 0}, "on_each_pair's_order": {"agree": 0, "disagree": 0, "too_close_to_tell": 1}, "mean_difference": -1.05, "mean_absolute_difference_as_percent_of_the_mean_size": 0.8, "mean_absolute_difference_in_changes_between_members_as_percent_of_their_mean_size": null}, "PBE0-D4 against rev-vdW-DF2": {"on_each_member's_sign": {"agree": 2, "disagree": 0}, "on_each_pair's_order": {"agree": 0, "disagree": 0, "too_close_to_tell": 1}, "mean_difference": -23.6, "mean_absolute_difference_as_percent_of_the_mean_size": 17.8, "mean_absolute_difference_in_changes_between_members_as_percent_of_their_mean_size": null}}}]}